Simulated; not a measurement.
{"material": "monolayer SnO on Pd(111)", "family": "contacts to monolayer semiconductors", "design": {"channel": "SnO", "contact": "Pd", "face": null}, "system": "monolayer SnO on Pd(111)", "channel": "SnO", "contact": "Pd", "contact_structure": "fcc", "contact_face": "(111)", "method": "One unstrained sheet on a slab of the contact, relaxed in r²SCAN+rVV10 by our DFT code, with 0.1 eV of Gaussian smearing, from a structure that the learned potential PET-MAD had chosen and relaxed. The free sheet's HSE06 band edges, with spin–orbit shifts from r²SCAN in VASP, are placed by the electrostatic potential at the sheet's innermost atoms. The values are the cells' weighted mean.", "check_against_measurements": {"summary": "Against published spectra of 18 monolayers on clean conductors (such as those of Bruix et al.), hole barriers were 0.20 eV off (root mean square, and 0.64 at worst), and the change from one channel to another 0.13 eV off, while three monolayer transistors' electron barriers (Xing et al. and Liu et al.) were 0.16 to 0.63 eV under the calculated ones. The change from one contact to another is much less sure: in those spectra it was 0.23 eV off, no better than predicting no change (0.20), and in devices, mostly of thicker flakes that were calculated as one sheet, it was 0.34 eV off against 0.42, a gain that rests on one laboratory's series, with only 5 of 14 large calculated changes measured at half their size or more. One more measured contact gave no result, as its relaxation didn't settle. A later comparison, with one spectrum each of MoSSe, WSSe, PtTe₂, phosphorene, arsenene and PbI₂ (such as that of Sakano et al.), was worse: their hole barriers were 0.38 eV off (0.73 for phosphorene), and a change of channel 0.41 eV, against 0.73 for predicting none. Beyond those, only the dichalcogenides of Mo and W, PtSe₂, InSe and GaSe were compared. The other properties, the metallic compounds and most of the other contacts weren't.", "properties": {"electron barrier": {"bar": "missed, with an error of 0.23 eV in a change of contact in spectra, against 0.20 for predicting no change, though it met the bar in devices and, over all the spectra, for a change of channel", "least_change_taken_as_resolved": "0.45 eV"}, "hole barrier": {"bar": "missed, with an error of 0.23 eV in a change of contact in spectra, against 0.20 for predicting no change, though it met the bar in devices and, over all the spectra, for a change of channel", "least_change_taken_as_resolved": "0.45 eV"}}, "failed": {"a barrier's change between two contacts, against spectra": "an error in a change of 0.23 eV, against a bar of 0.40 and 0.20 for predicting no change, though it beat that against devices"}}, "limits": "This is an ideal, clean and static contact to an undoped sheet, unlike a metal that is evaporated straight onto one. The free sheet's edges are moved rigidly, which leaves out the contact's screening of the gap and the mixing of their states. Barriers read from transistors can be far lower. Only pure Fe, Co and Ni have spin, and no charge density wave is looked for. The sheet can shift one thin slab's work function by up to about 0.3 eV.", "caution": "Some of these results are doubtful; see the notes after them.", "definitions": "The electron barrier is the sheet's conduction edge less the Fermi level, and the hole barrier the Fermi level less its valence edge. The spacing is between the two facing planes of atoms. The work of separation parts the two without letting either relax.", "free_sheet": {"structure": "litharge type", "lattice_A": [3.755, 3.755], "ionisation_energy_eV": 6.131, "electron_affinity_eV": 2.143}, "values": {"electron_barrier_eV": 1.86, "hole_barrier_eV": 2.128, "work_function_of_slab_underside_eV": 5.32, "vacuum_level_change_on_adding_sheet_eV": -1.213, "rigid_work_of_separation_J_per_m2": 2.426, "spacing_between_outer_planes_A": 2.171}, "cells": [{"contact_thickness": "4 planes", "contact_strains": [0.0217, -0.0169], "area_A2": 98.69, "weight": 0.5, "values": {"electron_barrier_eV": 1.848, "hole_barrier_eV": 2.14, "work_function_of_slab_underside_eV": 5.307, "vacuum_level_change_on_adding_sheet_eV": -1.211, "rigid_work_of_separation_J_per_m2": 2.441, "spacing_between_outer_planes_A": 2.169}, "largest_force_eV_per_A": 0.003, "structure_from_learned_potential": {"cell_A": [[3.755, 7.51, 0.0], [-11.265, 3.755, 0.0], [0.0, 0.0, 25.398]], "symbols": ["Sn", "Sn", "O", "O", "Sn", "Sn", "O", "O", "Sn", "Sn", "O", "O", "Sn", "Sn", "O", "O", "Sn", "Sn", "O", "O", "Sn", "Sn", "O", "O", "Sn", "Sn", "O", "O", "Pd", "Pd", "Pd", "Pd", "Pd", "Pd", "Pd", "Pd", "Pd", "Pd", "Pd", "Pd", "Pd", "Pd", "Pd", "Pd", "Pd", "Pd", "Pd", "Pd", "Pd", "Pd", "Pd", "Pd", "Pd", "Pd", "Pd", "Pd", "Pd", "Pd", "Pd", "Pd", "Pd", "Pd", "Pd", "Pd", "Pd", "Pd", "Pd", "Pd", "Pd", "Pd", "Pd", "Pd", "Pd", "Pd", "Pd", "Pd", "Pd", "Pd", "Pd", "Pd", "Pd", "Pd", "Pd", "Pd", "Pd", "Pd", "Pd", "Pd"], "positions_A": [[-14.614, 15.385, 18.398], [-12.81, 17.213, 15.981], [-14.594, 17.27, 17.22], [-12.786, 15.351, 17.168], [-14.578, 19.208, 18.306], [-12.671, 21.072, 15.986], [-14.579, 21.087, 17.115], [-12.741, 19.14, 17.083], [-10.915, 15.37, 18.351], [-9.01, 17.169, 15.989], [-10.9, 17.196, 17.11], [-8.978, 15.369, 17.231], [-10.899, 19.072, 18.306], [-9.073, 21.006, 16.001], [-10.886, 21.01, 17.224], [-9.033, 19.107, 17.118], [-7.052, 11.65, 18.353], [-5.14, 13.52, 16.003], [-7.069, 13.522, 17.169], [-5.184, 11.666, 17.174], [-7.025, 15.412, 18.33], [-5.203, 17.364, 15.991], [-7.103, 17.266, 17.119], [-5.178, 15.422, 17.115], [-7.181, 19.121, 18.328], [-5.226, 21.024, 16.131], [-7.14, 21.01, 17.164], [-5.231, 19.167, 17.223], [0.013, -0.027, 13.909], [1.224, 2.5, 13.755], [-1.466, 2.256, 13.698], [-4.16, 2.025, 13.754], [2.522, 4.933, 13.747], [-0.221, 4.772, 13.878], [-2.947, 4.539, 13.911], [-5.695, 4.254, 13.884], [-8.504, 4.022, 13.896], [1.036, 7.252, 13.875], [-1.701, 7.095, 13.751], [-4.42, 6.804, 13.75], [-7.213, 6.487, 13.909], [-3.229, 9.303, 13.911], [-6.006, 8.981, 13.738], [-7.426, 9.679, 11.521], [-9.93, 4.673, 11.521], [-1.418, 0.668, 11.521], [-0.417, 7.927, 11.521], [-8.678, 7.176, 11.521], [-0.167, 3.171, 11.521], [-2.92, 2.92, 11.521], [-5.674, 2.67, 11.521], [-4.673, 9.93, 11.521], [1.085, 5.674, 11.521], [-1.669, 5.424, 11.521], [-4.422, 5.173, 11.521], [-7.176, 4.923, 11.521], [-3.171, 7.677, 11.521], [-5.924, 7.426, 11.521], [-7.343, 8.094, 9.267], [-6.091, 10.597, 9.267], [2.42, 6.592, 9.267], [-0.334, 6.342, 9.267], [-8.594, 5.591, 9.267], [-0.083, 1.585, 9.267], [-2.837, 1.335, 9.267], [-1.836, 8.594, 9.267], [-4.589, 8.344, 9.267], [1.168, 4.089, 9.267], [-1.585, 3.838, 9.267], [-4.339, 3.588, 9.267], [-7.092, 3.338, 9.267], [-3.087, 6.091, 9.267], [-5.841, 5.841, 9.267], [-7.259, 6.508, 7.0], [-6.008, 9.012, 7.0], [2.503, 5.006, 7.0], [-0.25, 4.756, 7.0], [-8.511, 4.005, 7.0], [0.0, 0.0, 7.0], [1.001, 7.259, 7.0], [-1.752, 7.009, 7.0], [-4.506, 6.759, 7.0], [1.252, 2.503, 7.0], [-1.502, 2.253, 7.0], [-4.256, 2.003, 7.0], [-3.254, 9.262, 7.0], [-3.004, 4.506, 7.0], [-5.758, 4.256, 7.0]]}, "structure_after_dft": {"cell_A": [[3.755, 7.51, 0.0], [-11.265, 3.755, 0.0], [0.0, 0.0, 25.398]], "symbols": ["Sn", "Sn", "O", "O", "Sn", "Sn", "O", "O", "Sn", "Sn", "O", "O", "Sn", "Sn", "O", "O", "Sn", "Sn", "O", "O", "Sn", "Sn", "O", "O", "Sn", "Sn", "O", "O", "Pd", "Pd", "Pd", "Pd", "Pd", "Pd", "Pd", "Pd", "Pd", "Pd", "Pd", "Pd", "Pd", "Pd", "Pd", "Pd", "Pd", "Pd", "Pd", "Pd", "Pd", "Pd", "Pd", "Pd", "Pd", "Pd", "Pd", "Pd", "Pd", "Pd", "Pd", "Pd", "Pd", "Pd", "Pd", "Pd", "Pd", "Pd", "Pd", "Pd", "Pd", "Pd", "Pd", "Pd", "Pd", "Pd", "Pd", "Pd", "Pd", "Pd", "Pd", "Pd", "Pd", "Pd", "Pd", "Pd", "Pd", "Pd", "Pd", "Pd"], "positions_A": [[-14.606, 15.395, 18.396], [-12.806, 17.206, 15.951], [-14.578, 17.277, 17.22], [-12.788, 15.353, 17.169], [-14.566, 19.224, 18.275], [-12.653, 21.098, 15.956], [-14.567, 21.111, 17.097], [-12.732, 19.149, 17.057], [-10.912, 15.374, 18.34], [-9.009, 17.148, 15.946], [-10.901, 17.187, 17.095], [-8.97, 15.363, 17.235], [-10.9, 19.071, 18.278], [-9.08, 21.017, 15.982], [-10.882, 21.018, 17.228], [-9.04, 19.103, 17.092], [-7.043, 11.659, 18.341], [-5.114, 13.522, 15.977], [-7.056, 13.525, 17.157], [-5.164, 11.679, 17.174], [-7.005, 15.42, 18.305], [-5.192, 17.395, 15.949], [-7.097, 17.269, 17.1], [-5.158, 15.432, 17.088], [-7.195, 19.116, 18.308], [-5.223, 21.023, 16.129], [-7.145, 21.013, 17.162], [-5.231, 19.178, 17.236], [0.008, -0.022, 13.899], [1.235, 2.512, 13.748], [-1.464, 2.265, 13.69], [-4.165, 2.024, 13.749], [2.532, 4.939, 13.73], [-0.22, 4.776, 13.863], [-2.935, 4.546, 13.912], [-5.688, 4.252, 13.886], [-8.501, 4.025, 13.889], [1.041, 7.257, 13.862], [-1.703, 7.088, 13.727], [-4.423, 6.801, 13.73], [-7.203, 6.493, 13.906], [-3.226, 9.304, 13.915], [-5.996, 8.993, 13.731], [-7.426, 9.679, 11.523], [-9.93, 4.673, 11.523], [-1.418, 0.668, 11.523], [-0.417, 7.927, 11.523], [-8.678, 7.176, 11.523], [-0.167, 3.171, 11.523], [-2.92, 2.92, 11.523], [-5.674, 2.67, 11.523], [-4.673, 9.93, 11.523], [1.085, 5.674, 11.523], [-1.669, 5.424, 11.523], [-4.422, 5.173, 11.523], [-7.176, 4.923, 11.523], [-3.171, 7.677, 11.523], [-5.924, 7.426, 11.523], [-7.343, 8.094, 9.273], [-6.091, 10.597, 9.273], [2.42, 6.592, 9.273], [-0.334, 6.342, 9.273], [-8.594, 5.591, 9.273], [-0.083, 1.585, 9.273], [-2.837, 1.335, 9.273], [-1.836, 8.594, 9.273], [-4.589, 8.344, 9.273], [1.168, 4.089, 9.273], [-1.585, 3.838, 9.273], [-4.339, 3.588, 9.273], [-7.092, 3.338, 9.273], [-3.087, 6.091, 9.273], [-5.841, 5.841, 9.273], [-7.259, 6.508, 7.017], [-6.008, 9.012, 7.017], [2.503, 5.006, 7.017], [-0.25, 4.756, 7.017], [-8.511, 4.005, 7.017], [0.0, 0.0, 7.017], [1.001, 7.259, 7.017], [-1.752, 7.009, 7.017], [-4.506, 6.759, 7.017], [1.252, 2.503, 7.017], [-1.502, 2.253, 7.017], [-4.256, 2.003, 7.017], [-3.254, 9.262, 7.017], [-3.004, 4.506, 7.017], [-5.758, 4.256, 7.017]]}}, {"contact_thickness": "5 planes", "contact_strains": [0.0217, -0.0169], "area_A2": 98.69, "weight": 0.5, "values": {"electron_barrier_eV": 1.872, "hole_barrier_eV": 2.116, "work_function_of_slab_underside_eV": 5.332, "vacuum_level_change_on_adding_sheet_eV": -1.215, "rigid_work_of_separation_J_per_m2": 2.411, "spacing_between_outer_planes_A": 2.174}, "largest_force_eV_per_A": 0.002, "structure_from_learned_potential": {"cell_A": [[3.755, 7.51, 0.0], [-11.265, 3.755, 0.0], [0.0, 0.0, 27.652]], "symbols": ["Sn", "Sn", "O", "O", "Sn", "Sn", "O", "O", "Sn", "Sn", "O", "O", "Sn", "Sn", "O", "O", "Sn", "Sn", "O", "O", "Sn", "Sn", "O", "O", "Sn", "Sn", "O", "O", "Pd", "Pd", "Pd", "Pd", "Pd", "Pd", "Pd", "Pd", "Pd", "Pd", "Pd", "Pd", "Pd", "Pd", "Pd", "Pd", "Pd", "Pd", "Pd", "Pd", "Pd", "Pd", "Pd", "Pd", "Pd", "Pd", "Pd", "Pd", "Pd", "Pd", "Pd", "Pd", "Pd", "Pd", "Pd", "Pd", "Pd", "Pd", "Pd", "Pd", "Pd", "Pd", "Pd", "Pd", "Pd", "Pd", "Pd", "Pd", "Pd", "Pd", "Pd", "Pd", "Pd", "Pd", "Pd", "Pd", "Pd", "Pd", "Pd", "Pd", "Pd", "Pd", "Pd", "Pd", "Pd", "Pd", "Pd", "Pd", "Pd", "Pd", "Pd", "Pd", "Pd", "Pd", "Pd"], "positions_A": [[-15.188, 13.615, 20.583], [-13.234, 15.518, 18.386], [-15.146, 15.504, 19.42], [-13.236, 13.661, 19.48], [-15.165, 17.375, 20.61], [-13.264, 19.175, 18.246], [-15.151, 19.206, 19.375], [-13.233, 17.374, 19.484], [-11.303, 13.656, 20.609], [-9.392, 15.527, 18.258], [-11.322, 15.529, 19.423], [-9.436, 13.674, 19.43], [-11.278, 17.418, 20.584], [-9.453, 19.37, 18.247], [-11.356, 19.271, 19.372], [-9.429, 17.428, 19.373], [-7.639, 9.82, 20.564], [-5.813, 11.751, 18.257], [-7.625, 11.757, 19.477], [-5.775, 9.85, 19.373], [-7.6, 13.64, 20.652], [-5.792, 15.464, 18.239], [-7.579, 15.522, 19.471], [-5.768, 13.605, 19.427], [-7.562, 17.459, 20.561], [-5.656, 19.326, 18.24], [-7.564, 19.338, 19.371], [-5.724, 17.395, 19.338], [0.026, 0.04, 16.169], [1.314, 2.502, 16.144], [-1.493, 2.27, 16.151], [-4.241, 1.977, 16.162], [2.589, 5.052, 16.005], [-0.202, 4.736, 16.164], [-3.03, 4.504, 16.01], [-5.721, 4.259, 15.953], [-8.415, 4.027, 16.009], [1.004, 7.23, 15.995], [-1.732, 6.937, 16.003], [-4.476, 6.775, 16.134], [-7.202, 6.542, 16.168], [-3.219, 9.256, 16.132], [-5.956, 9.096, 16.006], [-7.426, 9.679, 13.774], [-9.93, 4.673, 13.774], [-1.418, 0.668, 13.774], [-0.417, 7.927, 13.774], [-8.678, 7.176, 13.774], [-0.167, 3.171, 13.774], [-2.92, 2.92, 13.774], [-5.674, 2.67, 13.774], [-4.673, 9.93, 13.774], [1.085, 5.674, 13.774], [-1.669, 5.424, 13.774], [-4.422, 5.173, 13.774], [-7.176, 4.923, 13.774], [-3.171, 7.677, 13.774], [-5.924, 7.426, 13.774], [-7.343, 8.094, 11.513], [-6.091, 10.597, 11.513], [2.42, 6.592, 11.513], [-0.334, 6.342, 11.513], [-8.594, 5.591, 11.513], [-0.083, 1.585, 11.513], [-2.837, 1.335, 11.513], [-1.836, 8.594, 11.513], [-4.589, 8.344, 11.513], [1.168, 4.089, 11.513], [-1.585, 3.838, 11.513], [-4.339, 3.588, 11.513], [-7.092, 3.338, 11.513], [-3.087, 6.091, 11.513], [-5.841, 5.841, 11.513], [-7.259, 6.508, 9.268], [-6.008, 9.012, 9.268], [2.503, 5.006, 9.268], [-0.25, 4.756, 9.268], [-8.511, 4.005, 9.268], [0.0, 0.0, 9.268], [1.001, 7.259, 9.268], [-1.752, 7.009, 9.268], [-4.506, 6.759, 9.268], [1.252, 2.503, 9.268], [-1.502, 2.253, 9.268], [-4.256, 2.003, 9.268], [-3.254, 9.262, 9.268], [-3.004, 4.506, 9.268], [-5.758, 4.256, 9.268], [-7.176, 4.923, 7.0], [-5.924, 7.426, 7.0], [-8.678, 7.176, 7.0], [-0.167, 3.171, 7.0], [-4.673, 9.93, 7.0], [-7.426, 9.679, 7.0], [1.085, 5.674, 7.0], [-1.669, 5.424, 7.0], [-4.422, 5.173, 7.0], [-9.93, 4.673, 7.0], [-1.418, 0.668, 7.0], [-0.417, 7.927, 7.0], [-3.171, 7.677, 7.0], [-2.92, 2.92, 7.0], [-5.674, 2.67, 7.0]]}, "structure_after_dft": {"cell_A": [[3.755, 7.51, 0.0], [-11.265, 3.755, 0.0], [0.0, 0.0, 27.652]], "symbols": ["Sn", "Sn", "O", "O", "Sn", "Sn", "O", "O", "Sn", "Sn", "O", "O", "Sn", "Sn", "O", "O", "Sn", "Sn", "O", "O", "Sn", "Sn", "O", "O", "Sn", "Sn", "O", "O", "Pd", "Pd", "Pd", "Pd", "Pd", "Pd", "Pd", "Pd", "Pd", "Pd", "Pd", "Pd", "Pd", "Pd", "Pd", "Pd", "Pd", "Pd", "Pd", "Pd", "Pd", "Pd", "Pd", "Pd", "Pd", "Pd", "Pd", "Pd", "Pd", "Pd", "Pd", "Pd", "Pd", "Pd", "Pd", "Pd", "Pd", "Pd", "Pd", "Pd", "Pd", "Pd", "Pd", "Pd", "Pd", "Pd", "Pd", "Pd", "Pd", "Pd", "Pd", "Pd", "Pd", "Pd", "Pd", "Pd", "Pd", "Pd", "Pd", "Pd", "Pd", "Pd", "Pd", "Pd", "Pd", "Pd", "Pd", "Pd", "Pd", "Pd", "Pd", "Pd", "Pd", "Pd", "Pd"], "positions_A": [[-15.198, 13.613, 20.564], [-13.228, 15.52, 18.382], [-15.149, 15.51, 19.419], [-13.236, 13.673, 19.489], [-15.16, 17.381, 20.595], [-13.257, 19.156, 18.202], [-15.15, 19.195, 19.35], [-13.22, 17.37, 19.489], [-11.294, 13.663, 20.596], [-9.367, 15.528, 18.232], [-11.307, 15.53, 19.415], [-9.416, 13.684, 19.427], [-11.257, 17.426, 20.561], [-9.445, 19.399, 18.204], [-11.348, 19.275, 19.357], [-9.411, 17.438, 19.344], [-7.639, 9.814, 20.533], [-5.817, 11.759, 18.236], [-7.622, 11.76, 19.48], [-5.778, 9.845, 19.347], [-7.592, 13.646, 20.649], [-5.791, 15.458, 18.206], [-7.565, 15.528, 19.474], [-5.772, 13.606, 19.423], [-7.552, 17.474, 20.53], [-5.639, 19.347, 18.21], [-7.554, 19.36, 19.35], [-5.718, 17.4, 19.314], [0.037, 0.048, 16.161], [1.328, 2.506, 16.136], [-1.486, 2.276, 16.138], [-4.241, 1.985, 16.15], [2.588, 5.051, 15.98], [-0.188, 4.744, 16.158], [-3.009, 4.518, 15.998], [-5.713, 4.271, 15.939], [-8.418, 4.03, 15.998], [1.022, 7.248, 15.979], [-1.716, 6.951, 15.978], [-4.468, 6.783, 16.114], [-7.183, 6.552, 16.16], [-3.208, 9.262, 16.113], [-5.952, 9.089, 15.976], [-7.426, 9.679, 13.769], [-9.93, 4.673, 13.769], [-1.418, 0.668, 13.769], [-0.417, 7.927, 13.769], [-8.678, 7.176, 13.769], [-0.167, 3.171, 13.769], [-2.92, 2.92, 13.769], [-5.674, 2.67, 13.769], [-4.673, 9.93, 13.769], [1.085, 5.674, 13.769], [-1.669, 5.424, 13.769], [-4.422, 5.173, 13.769], [-7.176, 4.923, 13.769], [-3.171, 7.677, 13.769], [-5.924, 7.426, 13.769], [-7.343, 8.094, 11.516], [-6.091, 10.597, 11.516], [2.42, 6.592, 11.516], [-0.334, 6.342, 11.516], [-8.594, 5.591, 11.516], [-0.083, 1.585, 11.516], [-2.837, 1.335, 11.516], [-1.836, 8.594, 11.516], [-4.589, 8.344, 11.516], [1.168, 4.089, 11.516], [-1.585, 3.838, 11.516], [-4.339, 3.588, 11.516], [-7.092, 3.338, 11.516], [-3.087, 6.091, 11.516], [-5.841, 5.841, 11.516], [-7.259, 6.508, 9.281], [-6.008, 9.012, 9.281], [2.503, 5.006, 9.281], [-0.25, 4.756, 9.281], [-8.511, 4.005, 9.281], [0.0, 0.0, 9.281], [1.001, 7.259, 9.281], [-1.752, 7.009, 9.281], [-4.506, 6.759, 9.281], [1.252, 2.503, 9.281], [-1.502, 2.253, 9.281], [-4.256, 2.003, 9.281], [-3.254, 9.262, 9.281], [-3.004, 4.506, 9.281], [-5.758, 4.256, 9.281], [-7.176, 4.923, 7.026], [-5.924, 7.426, 7.026], [-8.678, 7.176, 7.026], [-0.167, 3.171, 7.026], [-4.673, 9.93, 7.026], [-7.426, 9.679, 7.026], [1.085, 5.674, 7.026], [-1.669, 5.424, 7.026], [-4.422, 5.173, 7.026], [-9.93, 4.673, 7.026], [-1.418, 0.668, 7.026], [-0.417, 7.927, 7.026], [-3.171, 7.677, 7.026], [-2.92, 2.92, 7.026], [-5.674, 2.67, 7.026]]}}], "notes_on_the_results": {"notes": ["the sheet is bound by over 2 J/m², so mixed states probably fill its gap, and the barriers only say where the free sheet's edges would lie"]}, "run_times": ["starting structure from the learned potential PET-MAD, 2 runs (88 to 103 atoms): 71 to 112 s each on 16 vCPUs (AMD EPYC).", "r²SCAN+rVV10 relaxation in our DFT code (88 atoms): 477 s on 16 vCPUs (AMD EPYC).", "r²SCAN+rVV10 single point in our DFT code, 2 runs (88 to 103 atoms): 135 to 404 s each on 60 vCPUs (AMD EPYC).", "r²SCAN+rVV10 single points on the whole and its two parts in our DFT code (88 atoms): 451 s on 16 vCPUs (Intel Xeon).", "r²SCAN+rVV10 relaxation in our DFT code (103 atoms): 356 s on 60 vCPUs (AMD EPYC).", "r²SCAN+rVV10 single points on the whole and its two parts in our DFT code (103 atoms): 102 s on 60 vCPUs (AMD EPYC)."]}